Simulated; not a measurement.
{"formula": "TiCoIn", "space_group": "P-62m", "property": "electric field gradients and quadrupole couplings", "method": {"name": "r²SCAN", "program": "dft", "known_error": "In our tests on 74 crystals, none a known magnet or with a U, 83 quadrupole couplings lay typically 10% from the measured ones, but small ones can be far off, and in four salts with nearly degenerate d orbitals Fe's Mössbauer splittings were mostly 1.6 to 3 times too large."}, "notes": ["The gradients are for atoms at rest. Vzz is the tensor's principal value of largest size. A coupling is the size of eQVzz/h, for the isotope's tabulated quadrupole moment Q (Stone, IAEA, INDC(NDS)-0833, 2021). A site's number counts its element's sites in the structure's order.", "Spin–orbit coupling is left out, which can move the gradients at and beside In. In our tests it moved some heavy elements' by next to nothing, and Bi's in Bi₂Se₃ by over half.", "The remaining notes are on the crystal's structure and ground state.", "r²SCAN puts the magnetic metals Cr, Fe and Co too low in energy beside many of their compounds, so one that has been made can seem unstable, most of all where that element is among its competing phases.", "r²SCAN can give a metal moments that are too large, or that the real one lacks, and can choose the wrong order."], "caution": "Some of these results are doubtful; see the notes after them.", "structure": {"cell": {"a": 7.261, "c": 3.106}, "sites": [["Ti", "3f", 0.3876, 0, 0], ["Co", "1a", 0, 0, 0], ["Co", "2d", "1/3", "2/3", 0.5], ["In", "3g", 0.7197, 0, 0.5]], "relaxed_in": "r²SCAN", "starting_structure": "a guess, made by putting other elements into a known structure and scaling its cell"}, "values": {"sites": {"Ti": {"Vzz_1e21_V_per_m2": -0.71, "asymmetry": 0.98, "isotope": "49Ti", "quadrupole_coupling_size_MHz": 4.27, "highest_NQR_line_MHz": 0.819}, "Co1": {"Vzz_1e21_V_per_m2": 7.15, "asymmetry": 0.0, "isotope": "59Co", "quadrupole_coupling_size_MHz": 72.6, "highest_NQR_line_MHz": 15.6}, "Co2": {"Vzz_1e21_V_per_m2": 4.61, "asymmetry": 0.0, "isotope": "59Co", "quadrupole_coupling_size_MHz": 46.8, "highest_NQR_line_MHz": 10.0}, "In": {"Vzz_1e21_V_per_m2": 9.41, "asymmetry": 0.42, "Vzz_axis": "along c", "isotope": "115In", "quadrupole_coupling_size_MHz": 176, "highest_NQR_line_MHz": 28.8}}}, "ground_state": {"method": "r²SCAN", "program": "dft", "energy_above_hull_meV_per_atom": 161, "magnetic_order": "ferrimagnetic", "kind_of_order_is_decided_in_this_method": false}, "notes_on_the_results": {"notes": ["By Löwdin's projections, In's p orbital along the axis of Vzz holds 0.79 electrons, and the two across it 0.95 each on average. These counts move charge from anions to cations, so they compare only between sites with like neighbours, and to about 0.03 electron. In our tests an imbalance of under 0.2 electron followed the gradient poorly.", "At Ti, Co1 and Co2, a coarser mesh of k-points may change the gradient by up to a quarter, or by 0.04 × 10²¹ V/m² where it is small.", "The gradients are those of the magnetic state, whose order, uneven filling of the orbitals or slight distortion can give a site a gradient or an asymmetry that the structure's symmetry forbids. Where it makes a site's atoms differ, the largest is given. Vzz runs from +4.20 to +4.61 at Co2. An NQR line leaves out the hyperfine field of that order, which would split it.", "Where the asymmetry is near 1, Vzz's sign and axis say little.", "The remaining notes are on the crystal's structure and ground state.", "The magnetic order is undecided, since most of the net moment is that of Co spins, alone or in chains or layers, on which the other spins' couplings largely cancel, and no order was obtained that differs only in that these alternate."]}, "run_times": {"this_property": ["r²SCAN single point with electric field gradients, 2 runs (9 atoms, spin-polarised): 81 s (1,620 k-points) and 2.4 min (3,744 k-points) on 16 vCPUs (AMD EPYC).", "r²SCAN single point (9 atoms, 784 k-points, spin-polarised): 50 s on 16 vCPUs (AMD EPYC).", "Together these used 73 vCPU-minutes."]}}